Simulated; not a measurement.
{"formula": "Zn3BeS4", "space_group": "I-42m", "property": "a calculation that gave no result", "of": {"calculation": "a search for hops in a learned potential", "settings": {"ion": "S", "by": "interstitial"}}, "method": {"name": "a search for hops in a learned potential, for the crystal as relaxed in r²SCAN", "program": "UPET 0.3.1, and the DFT code"}, "notes": ["The remaining notes are on the crystal's structure and ground state.", "The gap in r²SCAN is typically 20 to 30% too narrow, by our tests."], "structure": {"cell": {"a": 5.262, "c": 10.485}, "sites": [["Zn", "2a", 0, 0, 0], ["Zn", "4d", 0, 0.5, 0.25], ["Be", "2b", 0, 0, 0.5], ["S", "8i", 0.2329, 0.2329, 0.382]], "relaxed_in": "r²SCAN", "starting_structure": "a calculated one from the Alexandria database"}, "ground_state": {"method": "r²SCAN", "program": "dft", "energy_above_hull_meV_per_atom": 12, "magnetic_order": "none"}, "notes_on_the_results": {"notes": ["No barrier is given for interstitial S, since the learned potential PET-MAD lets the extra S bond to another, as a neutral atom would and an ion wouldn't, so it may have missed the ion's own hops. So DFT had no sound path to calculate. The search ran in the learned potential PET-MAD, in a supercell of 64 atoms that repeats every 10.5 Å, with the crystal's lattice held. The interstitial and its saddles were then relaxed again in a cell of 320 atoms (19.7 Å), whose energies are given. The potential has no notion of charge. The interstitial can rest in several forms. Form A is a pair of S atoms 2.10 Å apart that share one S site. Form B, which is 0.13 eV higher, is a pair of S atoms 2.09 Å apart that share one S site. Form C, which is 0.24 eV higher, is a pair of S atoms 2.02 Å apart that share one S site. Form D, which is 0.24 eV higher, is a pair of S atoms 2.03 Å apart that share one S site. Energies are counted from the interstitial's lowest form. The interstitial's lowest hops are one from form A to form C, of 1.03 Å, with its saddle at 0.25 eV; one from form D to form D, of 0.81 Å along ⟨110⟩, at 0.25 eV; one from form B to form D, in which 2 atoms move, but not in step, by 1.25 and 1.20 Å, at 0.29 eV; one from form B to form D, of 1.22 Å, at 0.29 eV; one from form A to form B, of 1.54 Å, at 0.30 eV. Of 40 candidate hops, 29 were followed to a saddle, and 16 of those proved to be several hops in a row. The search dropped 8 of the 40 beforehand, for lying over about 5 eV halfway or for sliding to another resting place. As the potential relaxes them, without DFT, the hops that it followed to a saddle cross the crystal in the ab plane at 0.42 eV. That figure doesn't count as a value. Every barrier, place, length and energy here, but the perfect crystal's, comes from structures that the learned potential relaxed and DFT didn't. In the supercell the potential has 0.42 eV for the saddle that limits its own easiest path, and on the same structures, with no atom moved, a second potential, PET-OMat, has 0.34 eV."]}, "run_times": {"this_calculation": ["The learned potential PET-MAD, relaxations and nudged elastic bands for an interstitial's hops, then single points of the smaller cell in PET-OMat (65 atoms, at least 29 paths, minima and saddles relaxed again with 321 atoms): 43 min on 16 vCPUs (AMD EPYC)."]}}